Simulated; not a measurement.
{"formula": "MnPt", "space_group": "P4/mmm", "property": "dilute substitutional solute", "of": {"solute": "Ag"}, "method": {"name": "r²SCAN supercell, relaxed in a fixed cell and corrected for its strain", "program": "dft", "known_error": "In pure non-magnetic metals, plain r²SCAN missed 22 measured heats of solution by 0.13 eV on average and up to 0.5, 32 changes of volume by 0.6 Å³ and up to 3.8, with transition metals' the worst, and 18 bindings with a vacancy by 0.07 eV and up to 0.2, and all three heats at saturation were 0.3 to 0.7 eV too high; no compound was checked; no magnet was checked in this functional."}, "notes": ["One atom of Ag took the place of one of Mn or Pt in an antiferromagnetic supercell of 48 atoms that repeats every 9.3 Å, and the atoms were relaxed in the fixed cell. Each of two unlike sites was calculated.", "No site between the atoms was calculated. Each relaxation kept its starting symmetry, so a lower form with less would have been missed. Zero-point motion and the entropy of vibrations are left out.", "The values leave out spin–orbit coupling.", "The remaining notes are on the crystal's structure and ground state.", "r²SCAN can give a metal moments that are too large, or that the real one lacks, and can choose the wrong order.", "r²SCAN's large moments on Mn made several metals' volumes over 5% too large in our tests."], "structure": {"cell": {"a": 2.834, "c": 3.659}, "sites": [["Mn", "1a", 0, 0, 0], ["Pt", "1d", 0.5, 0.5, 0.5]], "relaxed_in": "r²SCAN", "starting_structure": "a measured one from the Crystallography Open Database"}, "values": {"replaces": "Mn", "heat_of_solution_from_its_element_eV": 0.08, "chemical_potential_of_the_replaced_atom_for_that_heat_from_its_element_eV": -1.23, "heat_of_solution_at_saturation_eV": 0.08, "change_of_volume_Å3_per_solute_atom": 3.1}, "ground_state": {"method": "r²SCAN", "program": "dft", "energy_above_hull_meV_per_atom": 0, "magnetic_order": "antiferromagnetic"}, "notes_on_the_results": {"notes": ["Its heat of solution on Mn is 0.08 eV, counted from fcc Ag (space group Fm-3m). That is for the growth of the host that favours the solute most, with a chemical potential, counted from the element at 0 K, of −1.23 eV for Mn, in equilibrium with solid Mn₃Pt₅ (structure by analogy). It would be 0.53 eV on Pt, in the growth that favours each. None of the compounds of Ag that were calculated would form first in that growth, so the heat at saturation is the same. The higher that is, the less dissolves.", "Relaxing moves the nearest atoms: 8 Pt by 0.06 Å outwards on average; 4 Mn by 0.01 Å inwards on average. By the cell's stress and the host's bulk modulus, each atom of Ag would swell the crystal by 3.1 Å³, or 21% of a mean atom's volume. The Ag has next to no moment."]}, "run_times": {"this_property": ["Choice of a supercell: 3 s on 16 vCPUs (Intel Xeon).", "r²SCAN single point, 3 runs (4 atoms, 2,592 k-points, spin-polarised): 36 to 39 s each on 4 vCPUs (AMD EPYC), summing to 1.9 min.", "r²SCAN single point, 6 runs (48 atoms, spin-polarised): from 46 s (3×3×3 k-mesh) to 5.2 min (216 k-points) on 16 vCPUs (AMD EPYC), summing to 13 min.", "r²SCAN relaxation in a fixed cell, 4 runs (48 atoms, 3×3×3 k-mesh, spin-polarised): from 65 s (3 steps) to 85 s (4 steps) on 16 vCPUs (AMD EPYC), summing to 5.0 min.", "Together these used 5.0 vCPU-hours.", "Its runs, timed or not, include those on the perfect crystal, but not any shared ones behind its elements' energies and its competing phases."]}}